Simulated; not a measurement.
{"formula": "YMn2SiN", "space_group": "Cmcm", "property": "vacancy", "of": {"defect": "Si vacancy", "charge": 0}, "method": {"name": "r²SCAN supercell, relaxed in a fixed cell", "program": "dft", "known_error": "In 25 pure metals the vacancy's energy was 0.3 eV from the measured one on average and up to 1.1 eV off; no alloy or metallic compound was checked, and of magnetic compounds only two oxides, whose O vacancies were 0.3 and 0.9 eV too high."}, "notes": ["It is in an antiferromagnetic supercell of 80 atoms that repeats every 10.0 Å.", "In the compound the chemical potential of Si is at most its element's, and wherever it is lower, the vacancy costs less by as much.", "The remaining notes are on the crystal's structure and ground state.", "r²SCAN can give a metal moments that are too large, or that the real one lacks, and can choose the wrong order."], "values": {"formation_energy_with_its_atom_put_in_its_element_eV": 2.72, "the_same_with_no_atom_moved_eV": 2.82, "element_as": "Si (space group Fd-3m)", "change_of_net_moment_muB": 2.4}, "structure": {"cell": {"a": 3.497, "b": 11.38, "c": 7.136}, "sites": [["Y", "4c", 0, 0.4641, 0.25], ["Mn", "8f", 0, 0.1616, 0.0518], ["Si", "4c", 0, 0.7375, 0.25], ["N", "4a", 0, 0, 0]], "relaxed_in": "r²SCAN", "starting_structure": "a calculated one from the Alexandria database"}, "ground_state": {"method": "r²SCAN", "program": "dft", "energy_above_hull_meV_per_atom": 88, "magnetic_order": "antiferromagnetic"}, "notes_on_the_results": {"notes": ["Relaxing moves the nearest atoms: 6 Mn by 0.04 Å inwards on average.", "A learned potential (PET-OMat) gave DFT its first guess, and found no other low minimum by pushing the atoms around this vacancy."]}, "run_times": {"this_property": ["The learned potential PET-OMat, relaxations of a supercell with a vacancy (79 atoms, 1 defect position): 40 s on 16 vCPUs (AMD EPYC).", "r²SCAN relaxation in a fixed cell, 2 runs (16 k-points, spin-polarised): 65 s (80 atoms, 4 steps) and 67 s (79 atoms, 5 steps) on 16 vCPUs (AMD EPYC).", "r²SCAN single point, 3 runs (spin-polarised): from 33 s (20 atoms, 576 k-points) to 5.3 min (79 atoms, 144 k-points) on 16 vCPUs (AMD EPYC), summing to 6.7 min.", "r²SCAN single point (20 atoms, 64 k-points, spin-polarised): 34 s on 4 vCPUs (Intel Xeon).", "Together these used 2.6 vCPU-hours.", "Its runs, timed or not, include those on the perfect crystal, but not any shared ones behind its element's energy."]}}